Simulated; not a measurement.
{"material": "amorphous Nb₀.₆Hf₀.₄O₁.₆₇N₀.₄₂ on InGaAs₂", "family": "amorphous insulators on silicon, germanium and other cubic channels", "design": {"channel": "InGaAs2", "host": "Nb", "guest": "Hf", "share": 0.4, "nitrogen": 0.2}, "what": "one periodic stack of amorphous Nb₀.₆Hf₀.₄O₁.₆₇N₀.₄₂ and InGaAs₂(001), with two interfaces", "formula": "Ga24Hf18In24Nb27As40N21O84", "method": "A stack is periodic, with two abrupt interfaces on InGaAs₂(001), and has no native oxide, interlayer, hydrogen or fixed charge. Both of the channel's faces end in Ga and In. The insulator has just enough extra anions to take the electrons of the faces' cut bonds. The channel is an unstrained, ordered cell of eight atoms, and not a random alloy. The insulator was melted and quenched between the faces by the learned potential PET-MAD, with every mass set to 25 u, under restraints that keep the channel whole, its back bonds free of anions, the anions apart and the film unpolarised. Then r²SCAN relaxed it for up to about eight steps at one k-point, with the channel's inner planes held, and lined up the two sides by the potentials at their atoms. The insulator's edges are medians over 6 cells of the glass alone, which PET-MAD quenched and r²SCAN relaxed. They are from PBE0 with 1/ε∞ of exact exchange, in one snapshot of PET-MAD's zero-point and 300 K vibrations. The channel's edges are HSE06's at r²SCAN's lattice, with the valence edge raised as spin–orbit coupling raises r²SCAN's. The code is our DFT code, but for the channel's lattice and spin–orbit shift and the glass's ε∞, which are VASP's.", "check_against_measurements": {"summary": "This method failed its check, against internal photoemission from one group on 12 channels and photoemission from seven groups on silicon. Between channels, a change in the insulator's conduction edge over the channel's valence edge was 0.68 eV off (root mean square), where 0.5 was allowed and predicting no change gives 0.70. A change of insulator was 0.69 eV off for electrons, against 0.64, and 0.87 for holes, against 0.92. Without silica, both were about twice as far off as predicting no change. Against internal photoemission, the conduction edges of insulators other than silica lay 0.5 eV too low on silicon, on average, and 0.5 eV too high on germanium. Barriers for holes were 0.7 eV too high on average, and Al₂O₃'s and HfO₂'s on silicon 0.9 to 2.3 eV too high. Nine of the alloy channels weren't compared, SiGe among them. The channel's gap, which the barrier for electrons subtracts, is unchecked, as are the density, the permittivity and the bonds.", "properties": {}}, "caveats": ["The potential feels no long-range field, and it sets where the ions near the interface end up, and so the interface's dipole. Melting eight pairs again in r²SCAN moved their mean barriers by up to 0.7 eV, and the standard errors leave that out.", "A stack has a gap if r²SCAN gives it over 0.3 eV at its one k-point. The others are averaged in, and the mean is unsound if they are the majority.", "By our own rule, a cell is partly crystallised if its cations' strongest Bragg peak is over half a perfect crystal's. Glassy ones have 0.15 to 0.4 of it, and some lie between.", "The hybrid's gaps of these glasses can miss those of real films by about 2 eV either way. Silica's is 9.9 eV against a measured 8.9 (Afanas'ev and Stesmans, 2000)."], "this_stack": {"electron_barrier_ev": 1.141, "hole_barrier_ev": 2.231, "r2scan_gap_at_one_k_point_ev": 1.314}, "mean_of_all_stacks": {"electron_barrier_ev": 1.334, "hole_barrier_ev": 2.033, "percent_with_a_gap": 100.0}, "partly_crystallised": false, "strongest_bragg_peak_of_the_cations": 0.272, "mean_atom_of_the_channel_faces": {"bonds_to_insulator_anions": 2.188, "bonds_to_insulator_cations": 0.062, "bonds_along_the_face": 0.0, "share_with_under_four_bonds": 0.0}, "largest_force_left_ev_angstrom": 0.087, "quench_ps": 14.1, "structure_from_learned_potential": {"lattice_angstrom": [[11.782, 0.0, 0.0], [0.0, 11.782, 0.0], [0.0, 0.0, 31.547]], "sites_fractional": [["Ga", 0.9933, 0.0019, 0.461], ["In", 0.2641, 0.2671, 0.4602], ["Ga", 0.9651, 0.4855, 0.4695], ["In", 0.2617, 0.777, 0.4687], ["Ga", 0.4689, 0.9911, 0.464], ["In", 0.7623, 0.2697, 0.4646], ["Ga", 0.4715, 0.4892, 0.4664], ["In", 0.8002, 0.7866, 0.4778], ["As", 0.1001, 0.3743, 0.4223], ["As", 0.385, 0.1284, 0.4139], ["As", 0.1125, 0.8726, 0.4183], ["As", 0.3748, 0.6303, 0.42], ["As", 0.6115, 0.3822, 0.4186], ["As", 0.8764, 0.1268, 0.4179], ["As", 0.6138, 0.8666, 0.428], ["As", 0.8841, 0.6358, 0.423], ["Ga", 0.9983, 0.2472, 0.3724], ["In", 0.2471, 0.9977, 0.372], ["Ga", 0.0003, 0.7476, 0.3728], ["In", 0.2436, 0.4995, 0.3743], ["Ga", 0.5054, 0.2549, 0.3715], ["In", 0.7383, 0.9924, 0.375], ["Ga", 0.5019, 0.7471, 0.3751], ["In", 0.751, 0.5057, 0.3745], ["As", 0.1151, 0.125, 0.3268], ["As", 0.385, 0.375, 0.3268], ["As", 0.1151, 0.625, 0.3268], ["As", 0.385, 0.875, 0.3268], ["As", 0.6151, 0.125, 0.3268], ["As", 0.885, 0.375, 0.3268], ["As", 0.6151, 0.625, 0.3268], ["As", 0.885, 0.875, 0.3268], ["Ga", 0.0, 0.0, 0.2801], ["In", 0.25, 0.25, 0.2801], ["Ga", 0.0, 0.5, 0.2801], ["In", 0.25, 0.75, 0.2801], ["Ga", 0.5, 0.0, 0.2801], ["In", 0.75, 0.25, 0.2801], ["Ga", 0.5, 0.5, 0.2801], ["In", 0.75, 0.75, 0.2801], ["As", 0.1151, 0.375, 0.2334], ["As", 0.385, 0.125, 0.2334], ["As", 0.1151, 0.875, 0.2334], ["As", 0.385, 0.625, 0.2334], ["As", 0.6151, 0.375, 0.2334], ["As", 0.885, 0.125, 0.2334], ["As", 0.6151, 0.875, 0.2334], ["As", 0.885, 0.625, 0.2334], ["Ga", 0.0, 0.25, 0.1867], ["In", 0.25, 0.0, 0.1867], ["Ga", 0.0, 0.75, 0.1867], ["In", 0.25, 0.5, 0.1867], ["Ga", 0.5, 0.25, 0.1867], ["In", 0.75, 0.0, 0.1867], ["Ga", 0.5, 0.75, 0.1867], ["In", 0.75, 0.5, 0.1867], ["As", 0.1151, 0.125, 0.14], ["As", 0.385, 0.375, 0.14], ["As", 0.1151, 0.625, 0.14], ["As", 0.385, 0.875, 0.14], ["As", 0.6151, 0.125, 0.14], ["As", 0.885, 0.375, 0.14], ["As", 0.6151, 0.625, 0.14], ["As", 0.885, 0.875, 0.14], ["Ga", 0.0008, 0.9985, 0.0939], ["In", 0.2627, 0.2409, 0.0923], ["Ga", 0.996, 0.5023, 0.0911], ["In", 0.2462, 0.754, 0.0948], ["Ga", 0.4982, 0.0035, 0.0911], ["In", 0.7477, 0.2531, 0.0918], ["Ga", 0.4954, 0.507, 0.0956], ["In", 0.7549, 0.7412, 0.0917], ["As", 0.126, 0.3753, 0.0499], ["As", 0.4009, 0.1334, 0.0385], ["As", 0.122, 0.883, 0.047], ["As", 0.3801, 0.6312, 0.0496], ["As", 0.6256, 0.4057, 0.0502], ["As", 0.8821, 0.117, 0.0448], ["As", 0.6166, 0.8729, 0.0472], ["As", 0.8734, 0.6133, 0.0381], ["Ga", 0.0202, 0.2355, 0.0076], ["In", 0.2362, 0.0275, 0.9958], ["Ga", 0.0031, 0.7481, 0.0049], ["In", 0.2749, 0.483, 0.0013], ["Ga", 0.5199, 0.3101, 0.9961], ["In", 0.7866, 0.9498, 0.0], ["Ga", 0.4832, 0.7667, 0.0011], ["In", 0.6903, 0.5223, 0.9771], ["N", 0.5443, 0.6453, 0.966], ["N", 0.5831, 0.0212, 0.7254], ["O", 0.1119, 0.1553, 0.9688], ["N", 0.2997, 0.1658, 0.9161], ["N", 0.4113, 0.1155, 0.8071], ["O", 0.5964, 0.4213, 0.8293], ["O", 0.6072, 0.0154, 0.6369], ["O", 0.7659, 0.2672, 0.8734], ["O", 0.2723, 0.2812, 0.7304], ["O", 0.7099, 0.729, 0.5314], ["Nb", 0.1279, 0.1181, 0.9023], ["Nb", 0.421, 0.1178, 0.8738], ["O", 0.1749, 0.775, 0.891], ["O", 0.0652, 0.613, 0.8399], ["Nb", 0.6474, 0.9201, 0.895], ["O", 0.1071, 0.8275, 0.704], ["O", 0.0634, 0.5057, 0.5142], ["O", 0.3155, 0.5182, 0.7751], ["Nb", 0.919, 0.383, 0.7218], ["Hf", 0.5621, 0.67, 0.5545], ["Hf", 0.2986, 0.974, 0.7951], ["N", 0.6326, 0.3445, 0.9531], ["O", 0.3794, 0.849, 0.9676], ["O", 0.4916, 0.5947, 0.5083], ["O", 0.3137, 0.1657, 0.5152], ["O", 0.291, 0.599, 0.9432], ["O", 0.2668, 0.5548, 0.8527], ["O", 0.9557, 0.6737, 0.6665], ["Nb", 0.0028, 0.0869, 0.7541], ["N", 0.903, 0.7325, 0.7538], ["O", 0.7371, 0.0063, 0.5572], ["Hf", 0.4683, 0.007, 0.6799], ["Nb", 0.1561, 0.5752, 0.5538], ["O", 0.9704, 0.9278, 0.7734], ["O", 0.972, 0.0162, 0.5706], ["Hf", 0.3189, 0.8692, 0.9081], ["O", 0.9141, 0.9136, 0.4991], ["O", 0.806, 0.5795, 0.822], ["O", 0.2983, 0.5047, 0.5708], ["Nb", 0.9997, 0.8503, 0.5582], ["N", 0.3869, 0.3651, 0.9712], ["O", 0.989, 0.2316, 0.6052], ["O", 0.6257, 0.3018, 0.5135], ["O", 0.6451, 0.1828, 0.7878], ["O", 0.4347, 0.6127, 0.7118], ["O", 0.4974, 0.6302, 0.8124], ["Hf", 0.5787, 0.9862, 0.5681], ["Nb", 0.8468, 0.6038, 0.8811], ["O", 0.7378, 0.6155, 0.7004], ["O", 0.1785, 0.9623, 0.935], ["Nb", 0.8718, 0.1431, 0.8675], ["N", 0.1776, 0.4068, 0.924], ["N", 0.3418, 0.457, 0.6593], ["O", 0.4004, 0.3596, 0.4883], ["O", 0.4347, 0.3478, 0.7806], ["O", 0.8632, 0.7899, 0.6049], ["O", 0.1841, 0.0609, 0.5801], ["N", 0.7517, 0.4241, 0.7436], ["O", 0.1862, 0.8481, 0.7904], ["O", 0.6776, 0.2166, 0.6792], ["Nb", 0.091, 0.7533, 0.6433], ["Hf", 0.2584, 0.2531, 0.8006], ["O", 0.2322, 0.671, 0.5182], ["N", 0.7295, 0.5343, 0.9097], ["O", 0.498, 0.1308, 0.5824], ["Nb", 0.6341, 0.3534, 0.8945], ["O", 0.9442, 0.2425, 0.7448], ["N", 0.0553, 0.0724, 0.6968], ["O", 0.07, 0.6995, 0.9539], ["O", 0.4436, 0.8368, 0.6657], ["O", 0.7115, 0.6563, 0.6226], ["N", 0.0821, 0.7009, 0.5862], ["O", 0.3344, 0.934, 0.492], ["N", 0.5128, 0.2429, 0.8883], ["O", 0.4178, 0.7403, 0.8871], ["O", 0.1723, 0.1694, 0.8485], ["Nb", 0.018, 0.3722, 0.9245], ["Hf", 0.3805, 0.4367, 0.7237], ["Hf", 0.4761, 0.2309, 0.5289], ["O", 0.5472, 0.4056, 0.7185], ["O", 0.096, 0.4669, 0.6027], ["Hf", 0.4224, 0.4759, 0.8278], ["O", 0.8742, 0.0736, 0.6409], ["O", 0.9472, 0.3488, 0.9762], ["N", 0.9964, 0.2259, 0.8966], ["Hf", 0.7404, 0.0634, 0.6805], ["Nb", 0.3982, 0.6877, 0.6639], ["N", 0.9752, 0.5151, 0.9025], ["Nb", 0.1619, 0.5368, 0.803], ["O", 0.8304, 0.4287, 0.4911], ["Nb", 0.2223, 0.1366, 0.707], ["N", 0.0699, 0.902, 0.6242], ["O", 0.9021, 0.7554, 0.8919], ["O", 0.7656, 0.8651, 0.692], ["O", 0.3281, 0.3366, 0.8513], ["O", 0.6875, 0.7369, 0.7706], ["O", 0.5855, 0.4142, 0.6393], ["O", 0.4359, 0.1668, 0.6661], ["O", 0.1331, 0.8806, 0.5292], ["O", 0.9339, 0.8722, 0.9729], ["O", 0.7169, 0.2485, 0.5939], ["Nb", 0.6931, 0.4581, 0.6848], ["Hf", 0.5633, 0.2359, 0.6309], ["O", 0.4735, 0.6268, 0.6128], ["O", 0.9523, 0.5096, 0.7555], ["Nb", 0.0726, 0.7844, 0.7565], ["Hf", 0.8174, 0.636, 0.5698], ["Nb", 0.5637, 0.0465, 0.7829], ["O", 0.1324, 0.6356, 0.7556], ["O", 0.4708, 0.475, 0.8937], ["Hf", 0.8018, 0.8842, 0.7579], ["N", 0.6448, 0.7823, 0.8629], ["O", 0.5154, 0.833, 0.5617], ["Hf", 0.0261, 0.8488, 0.9184], ["Hf", 0.7515, 0.3747, 0.5498], ["O", 0.8452, 0.2316, 0.5263], ["O", 0.9273, 0.7174, 0.5299], ["O", 0.4583, 0.8893, 0.7936], ["O", 0.191, 0.1537, 0.6487], ["O", 0.6861, 0.8938, 0.9497], ["Nb", 0.8125, 0.6047, 0.7635], ["Nb", 0.4419, 0.6158, 0.9226], ["O", 0.2881, 0.9737, 0.8575], ["O", 0.043, 0.3783, 0.6809], ["N", 0.4948, 0.983, 0.8933], ["N", 0.1649, 0.1063, 0.77], ["O", 0.4602, 0.328, 0.5826], ["Nb", 0.8091, 0.7355, 0.66], ["O", 0.6817, 0.944, 0.8011], ["O", 0.5347, 0.0661, 0.5091], ["O", 0.8773, 0.4694, 0.5832], ["Nb", 0.9813, 0.3833, 0.6244], ["O", 0.0039, 0.0076, 0.8881], ["Hf", 0.8394, 0.1268, 0.5751], ["Nb", 0.326, 0.3275, 0.917], ["Nb", 0.4135, 0.4666, 0.6096], ["O", 0.3224, 0.0122, 0.719], ["O", 0.8284, 0.0443, 0.7342], ["Nb", 0.2165, 0.0342, 0.5254], ["Nb", 0.569, 0.7677, 0.8116], ["Hf", 0.1444, 0.6037, 0.9015], ["O", 0.6767, 0.5288, 0.5576], ["O", 0.9133, 0.1277, 0.8137], ["O", 0.106, 0.0877, 0.4888], ["N", 0.8355, 0.407, 0.6651], ["O", 0.7628, 0.0285, 0.8815], ["O", 0.2439, 0.6994, 0.6544], ["Hf", 0.6135, 0.3422, 0.7751], ["O", 0.1377, 0.3805, 0.7987], ["Nb", 0.0549, 0.0671, 0.6301]]}, "structure_after_r2scan": {"lattice_angstrom": [[11.782, 0.0, 0.0], [0.0, 11.782, 0.0], [0.0, 0.0, 31.547]], "sites_fractional": [["Ga", 0.9967, 0.9994, 0.4616], ["In", 0.2667, 0.2647, 0.4614], ["Ga", 0.9668, 0.481, 0.4692], ["In", 0.262, 0.7738, 0.4696], ["Ga", 0.4711, 0.9888, 0.4638], ["In", 0.7645, 0.2661, 0.4649], ["Ga", 0.475, 0.4865, 0.4693], ["In", 0.8031, 0.7851, 0.4777], ["As", 0.1027, 0.3706, 0.4227], ["As", 0.3862, 0.1279, 0.4143], ["As", 0.1134, 0.869, 0.4188], ["As", 0.3793, 0.6289, 0.4218], ["As", 0.6127, 0.38, 0.42], ["As", 0.8789, 0.1241, 0.4184], ["As", 0.6152, 0.8631, 0.4286], ["As", 0.8859, 0.6338, 0.423], ["Ga", 0.9985, 0.2462, 0.3725], ["In", 0.2466, 0.9972, 0.3726], ["Ga", 0.9997, 0.7467, 0.3726], ["In", 0.2453, 0.5004, 0.3753], ["Ga", 0.5061, 0.2552, 0.3719], ["In", 0.7382, 0.9914, 0.3755], ["Ga", 0.5017, 0.7463, 0.3751], ["In", 0.7503, 0.505, 0.3751], ["As", 0.1151, 0.125, 0.3268], ["As", 0.385, 0.375, 0.3268], ["As", 0.1151, 0.625, 0.3268], ["As", 0.385, 0.875, 0.3268], ["As", 0.6151, 0.125, 0.3268], ["As", 0.885, 0.375, 0.3268], ["As", 0.6151, 0.625, 0.3268], ["As", 0.885, 0.875, 0.3268], ["Ga", 0.0, 0.0, 0.2801], ["In", 0.25, 0.25, 0.2801], ["Ga", 0.0, 0.5, 0.2801], ["In", 0.25, 0.75, 0.2801], ["Ga", 0.5, 0.0, 0.2801], ["In", 0.75, 0.25, 0.2801], ["Ga", 0.5, 0.5, 0.2801], ["In", 0.75, 0.75, 0.2801], ["As", 0.1151, 0.375, 0.2334], ["As", 0.385, 0.125, 0.2334], ["As", 0.1151, 0.875, 0.2334], ["As", 0.385, 0.625, 0.2334], ["As", 0.6151, 0.375, 0.2334], ["As", 0.885, 0.125, 0.2334], ["As", 0.6151, 0.875, 0.2334], ["As", 0.885, 0.625, 0.2334], ["Ga", 0.0, 0.25, 0.1867], ["In", 0.25, 0.0, 0.1867], ["Ga", 0.0, 0.75, 0.1867], ["In", 0.25, 0.5, 0.1867], ["Ga", 0.5, 0.25, 0.1867], ["In", 0.75, 0.0, 0.1867], ["Ga", 0.5, 0.75, 0.1867], ["In", 0.75, 0.5, 0.1867], ["As", 0.1151, 0.125, 0.14], ["As", 0.385, 0.375, 0.14], ["As", 0.1151, 0.625, 0.14], ["As", 0.385, 0.875, 0.14], ["As", 0.6151, 0.125, 0.14], ["As", 0.885, 0.375, 0.14], ["As", 0.6151, 0.625, 0.14], ["As", 0.885, 0.875, 0.14], ["Ga", 0.0016, 0.9983, 0.0935], ["In", 0.2621, 0.2405, 0.0914], ["Ga", 0.9957, 0.502, 0.0915], ["In", 0.2468, 0.7524, 0.0956], ["Ga", 0.5008, 0.0024, 0.0918], ["In", 0.751, 0.2497, 0.0916], ["Ga", 0.4978, 0.505, 0.0956], ["In", 0.7567, 0.7387, 0.0919], ["As", 0.1237, 0.3757, 0.0495], ["As", 0.4049, 0.1303, 0.039], ["As", 0.1207, 0.8771, 0.0474], ["As", 0.3803, 0.6286, 0.0508], ["As", 0.6282, 0.4019, 0.0504], ["As", 0.8818, 0.1124, 0.0437], ["As", 0.6166, 0.8698, 0.0479], ["As", 0.8717, 0.6068, 0.0383], ["Ga", 0.0136, 0.2399, 0.0078], ["In", 0.2715, 0.9834, 0.9994], ["Ga", 0.0024, 0.7414, 0.0058], ["In", 0.2739, 0.4829, 0.0026], ["Ga", 0.519, 0.3057, 0.9966], ["In", 0.7845, 0.9427, 0.9993], ["Ga", 0.4856, 0.7591, 0.0023], ["In", 0.6905, 0.5107, 0.9772], ["N", 0.5417, 0.635, 0.9678], ["N", 0.5844, 0.0099, 0.725], ["O", 0.1002, 0.1778, 0.9631], ["N", 0.3054, 0.1671, 0.9196], ["N", 0.4128, 0.105, 0.8067], ["O", 0.6016, 0.4108, 0.8307], ["O", 0.6117, 0.0012, 0.6372], ["O", 0.7734, 0.2555, 0.8755], ["O", 0.2765, 0.2702, 0.7313], ["O", 0.7158, 0.7219, 0.5305], ["Nb", 0.1337, 0.1192, 0.907], ["Nb", 0.4171, 0.1127, 0.8732], ["O", 0.1767, 0.7706, 0.8933], ["O", 0.0731, 0.6081, 0.8405], ["Nb", 0.6451, 0.9173, 0.8959], ["O", 0.1068, 0.8118, 0.7038], ["O", 0.0613, 0.4927, 0.5155], ["O", 0.32, 0.5054, 0.777], ["Nb", 0.9233, 0.3733, 0.7235], ["Hf", 0.5704, 0.6648, 0.5574], ["Hf", 0.3014, 0.9615, 0.7941], ["N", 0.629, 0.3378, 0.9529], ["O", 0.3779, 0.851, 0.9714], ["O", 0.4926, 0.5851, 0.5136], ["O", 0.3167, 0.1623, 0.5163], ["O", 0.2944, 0.5932, 0.9449], ["O", 0.2715, 0.5433, 0.8546], ["O", 0.953, 0.6626, 0.6655], ["Nb", 0.0057, 0.0768, 0.7549], ["N", 0.907, 0.7204, 0.7565], ["O", 0.743, 0.9992, 0.5581], ["Hf", 0.4713, 0.9962, 0.6789], ["Nb", 0.1568, 0.5654, 0.553], ["O", 0.9746, 0.917, 0.7727], ["O", 0.9786, 0.0116, 0.5711], ["Hf", 0.3206, 0.864, 0.9074], ["O", 0.9186, 0.911, 0.5005], ["O", 0.8118, 0.5683, 0.8231], ["O", 0.2965, 0.492, 0.5706], ["Nb", 0.0037, 0.8449, 0.557], ["N", 0.3852, 0.364, 0.9737], ["O", 0.9942, 0.2258, 0.6057], ["O", 0.6298, 0.2959, 0.5145], ["O", 0.6472, 0.1726, 0.7879], ["O", 0.4303, 0.6026, 0.7137], ["O", 0.4995, 0.6215, 0.8171], ["Hf", 0.5844, 0.9802, 0.5678], ["Nb", 0.8533, 0.5987, 0.8819], ["O", 0.7394, 0.6066, 0.6976], ["O", 0.1853, 0.9621, 0.9377], ["Nb", 0.8803, 0.1311, 0.8681], ["N", 0.1773, 0.4032, 0.9264], ["N", 0.3466, 0.4473, 0.6597], ["O", 0.4037, 0.3548, 0.4895], ["O", 0.44, 0.3377, 0.7819], ["O", 0.8746, 0.7802, 0.6039], ["O", 0.1921, 0.0503, 0.5806], ["N", 0.7554, 0.4183, 0.7452], ["O", 0.1882, 0.838, 0.7899], ["O", 0.6833, 0.2071, 0.6797], ["Nb", 0.0886, 0.7426, 0.6421], ["Hf", 0.2617, 0.2427, 0.8016], ["O", 0.2313, 0.6597, 0.5168], ["N", 0.7386, 0.5346, 0.9125], ["O", 0.5067, 0.1255, 0.5829], ["Nb", 0.6381, 0.3373, 0.894], ["O", 0.9481, 0.2339, 0.7478], ["N", 0.0571, 0.065, 0.6967], ["O", 0.0727, 0.6948, 0.9557], ["O", 0.4408, 0.8241, 0.6676], ["O", 0.7064, 0.6641, 0.6177], ["N", 0.0839, 0.6918, 0.5848], ["O", 0.338, 0.93, 0.4923], ["N", 0.5295, 0.2211, 0.8852], ["O", 0.4199, 0.7339, 0.8913], ["O", 0.1892, 0.157, 0.8512], ["Nb", 0.0171, 0.3628, 0.9249], ["Hf", 0.3841, 0.4252, 0.724], ["Hf", 0.4806, 0.2252, 0.5292], ["O", 0.5503, 0.3939, 0.7194], ["O", 0.0991, 0.4624, 0.605], ["Hf", 0.427, 0.4644, 0.8289], ["O", 0.8764, 0.0662, 0.6407], ["O", 0.934, 0.3449, 0.9747], ["N", 0.0038, 0.228, 0.89], ["Hf", 0.744, 0.0526, 0.6801], ["Nb", 0.3952, 0.6753, 0.6648], ["N", 0.9811, 0.5094, 0.9033], ["Nb", 0.1671, 0.5271, 0.804], ["O", 0.8329, 0.4243, 0.4915], ["Nb", 0.2237, 0.1263, 0.7077], ["N", 0.074, 0.8945, 0.6255], ["O", 0.9096, 0.7506, 0.8921], ["O", 0.7714, 0.8537, 0.6921], ["O", 0.3369, 0.3227, 0.853], ["O", 0.6903, 0.7214, 0.7713], ["O", 0.5904, 0.4077, 0.6405], ["O", 0.4438, 0.1573, 0.6665], ["O", 0.1392, 0.8734, 0.5297], ["O", 0.9327, 0.8654, 0.9742], ["O", 0.7237, 0.2423, 0.5948], ["Nb", 0.6981, 0.4468, 0.6855], ["Hf", 0.5691, 0.2304, 0.6314], ["O", 0.4723, 0.6182, 0.6135], ["O", 0.9566, 0.4996, 0.7563], ["Nb", 0.0749, 0.7701, 0.7565], ["Hf", 0.8265, 0.6304, 0.5679], ["Nb", 0.566, 0.0359, 0.7823], ["O", 0.1392, 0.6229, 0.7559], ["O", 0.47, 0.4588, 0.8956], ["Hf", 0.8062, 0.8736, 0.7581], ["N", 0.6441, 0.7787, 0.8636], ["O", 0.5214, 0.827, 0.5633], ["Hf", 0.0281, 0.8452, 0.92], ["Hf", 0.757, 0.369, 0.5502], ["O", 0.8499, 0.2251, 0.5261], ["O", 0.9326, 0.7122, 0.5274], ["O", 0.4603, 0.8784, 0.7932], ["O", 0.1968, 0.1445, 0.6491], ["O", 0.6784, 0.8827, 0.9506], ["Nb", 0.8126, 0.594, 0.765], ["Nb", 0.4444, 0.6037, 0.9233], ["O", 0.2908, 0.9595, 0.8565], ["O", 0.0465, 0.3673, 0.6827], ["N", 0.4902, 0.9766, 0.8939], ["N", 0.1665, 0.0979, 0.771], ["O", 0.4675, 0.3219, 0.5831], ["Nb", 0.8067, 0.7261, 0.6581], ["O", 0.684, 0.9318, 0.8005], ["O", 0.5384, 0.0606, 0.5094], ["O", 0.8817, 0.4632, 0.5845], ["Nb", 0.9862, 0.3767, 0.6258], ["O", 0.003, 0.0079, 0.8935], ["Hf", 0.8452, 0.1213, 0.5749], ["Nb", 0.324, 0.3298, 0.9191], ["Nb", 0.4132, 0.4585, 0.6087], ["O", 0.325, 0.0031, 0.719], ["O", 0.8305, 0.0327, 0.7341], ["Nb", 0.222, 0.0296, 0.5253], ["Nb", 0.5718, 0.7592, 0.8123], ["Hf", 0.1457, 0.5972, 0.9021], ["O", 0.6846, 0.5226, 0.5577], ["O", 0.9148, 0.1088, 0.8139], ["O", 0.1087, 0.0831, 0.4901], ["N", 0.8403, 0.3982, 0.6661], ["O", 0.7646, 0.0205, 0.8845], ["O", 0.241, 0.6859, 0.654], ["Hf", 0.6168, 0.3317, 0.776], ["O", 0.1422, 0.3708, 0.8013], ["Nb", 0.06, 0.0589, 0.6298]]}, "definitions": "The barrier for holes is the channel's valence edge less the insulator's, and that for electrons is the insulator's conduction edge less the channel's. By our own rule, the glass's valence edge passes over one filled level for every 20 anions, which in oxides usually puts it 0.2 to 0.7 eV under the highest, and with nitrogen can put it further. Its conduction edge passes over up to as many empty levels that are spread over fewer than ten atoms.", "run_times": ["r²SCAN and HSE06 on the channel's crystal in our DFT code (8 atoms): 279 s on 16 vCPUs (AMD EPYC).", "melt, quench and vibrations of the glass with PET-MAD, 6 runs (102 atoms): 808 to 2,005 s each on 4 vCPUs (AMD EPYC, Intel Xeon).", "r²SCAN relaxation of the glass in our DFT code, 6 runs (102 atoms): 357 to 1,742 s each on 16 vCPUs (Intel Xeon).", "levels of the glass in our DFT code, once with HSE06 and twice with dielectric-dependent PBE0, 6 runs (102 atoms): 383 to 773 s each on 16 vCPUs (Intel Xeon).", "melt and quench of the insulator on the channel with PET-MAD, 10 runs (238 atoms): 601 to 1,536 s each on 16 vCPUs (AMD EPYC, Intel Xeon).", "r²SCAN relaxation of the stack in our DFT code, 10 runs (238 atoms): 359 to 952 s each on 16 vCPUs (Intel Xeon)."]}